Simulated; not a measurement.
{"formula": "Sc7Zr3", "space_group": "C2/m", "property": "electric field gradients and quadrupole couplings", "method": {"name": "r²SCAN", "program": "dft", "known_error": "In our tests on 74 crystals, none a known magnet or with a U, 83 quadrupole couplings lay typically 10% from the measured ones, but small ones can be far off, and in four salts with nearly degenerate d orbitals Fe's Mössbauer splittings were mostly 1.6 to 3 times too large."}, "notes": ["The gradients are for atoms at rest. Vzz is the tensor's principal value of largest size. A coupling is the size of eQVzz/h, for the isotope's tabulated quadrupole moment Q (Stone, IAEA, INDC(NDS)-0833, 2021). A site's number counts its element's sites in the structure's order.", "The gradients are those of the magnetic state, whose order, uneven filling of the orbitals or slight distortion can give a site a gradient or an asymmetry that the structure's symmetry forbids. Where it makes a site's atoms differ, the largest is given. An NQR line leaves out the hyperfine field of that order, which would split it."], "caution": "Some of these results are doubtful; see the notes after them.", "structure": {"cell": {"a": 16.599, "b": 4.558, "c": 6.527, "beta": 101.74}, "sites": [["Sc", "2a", 0, 0, 0], ["Sc", "4i", 0.1985, 0, 0.6069], ["Sc", "4i", 0.3987, 0, 0.1999], ["Sc", "4i", 0.4004, 0, 0.6971], ["Zr", "2c", 0, 0, 0.5], ["Zr", "4i", 0.2036, 0, 0.0917]], "relaxed_in": "r²SCAN", "starting_structure": "a calculated one from the Alexandria database"}, "values": {"sites": {"Sc1": {"Vzz_1e21_V_per_m2": -0.69, "asymmetry": 0.17, "Vzz_axis": "at 80° to its shortest bond (to Sc)", "isotope": "45Sc", "quadrupole_coupling_size_MHz": 3.67, "highest_NQR_line_MHz": 0.783}, "Sc2": {"Vzz_1e21_V_per_m2": -1.07, "asymmetry": 0.58, "Vzz_axis": "along c (towards a neighbouring Zr)", "isotope": "45Sc", "quadrupole_coupling_size_MHz": 5.71, "highest_NQR_line_MHz": 1.18}, "Sc3": {"Vzz_1e21_V_per_m2": -0.64, "asymmetry": 0.99, "isotope": "45Sc", "quadrupole_coupling_size_MHz": 3.4, "highest_NQR_line_MHz": 0.652}, "Sc4": {"Vzz_1e21_V_per_m2": -0.72, "asymmetry": 0.82, "Vzz_axis": "at 47° to its shortest bond (to Zr)", "isotope": "45Sc", "quadrupole_coupling_size_MHz": 3.83, "highest_NQR_line_MHz": 0.761}, "Zr1": {"Vzz_1e21_V_per_m2": 1.55, "asymmetry": 0.24, "isotope": "91Zr", "quadrupole_coupling_size_MHz": 6.61, "highest_NQR_line_MHz": 1.96}, "Zr2": {"Vzz_1e21_V_per_m2": 0.47, "asymmetry": 0.64, "isotope": "91Zr", "quadrupole_coupling_size_MHz": 2.01, "highest_NQR_line_MHz": 0.564}}}, "ground_state": {"method": "r²SCAN", "program": "dft", "energy_above_hull_meV_per_atom": 74, "magnetic_order": "antiferromagnetic", "kind_of_order_is_decided_in_this_method": false}, "notes_on_the_results": {"notes": ["At Zr1 and Zr2, a coarser mesh of k-points may change the gradient by up to a quarter, or by 0.04 × 10²¹ V/m² where it is small.", "Where the asymmetry is near 1, Vzz's sign and axis say little.", "The remaining notes are on the crystal's structure and ground state.", "The magnetic order is undecided, since the lowest states are too close to rank with confidence. DFT often gives a metal weak moments that the real one lacks, so this one's may not be real."]}, "run_times": {"this_property": ["r²SCAN single point with electric field gradients, 2 runs (10 atoms, spin-polarised): 9.9 min (864 k-points) and 14 min (1,760 k-points) on 16 vCPUs (AMD EPYC)."]}}